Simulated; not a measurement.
{"formula": "Rh4InAs3", "space_group": "Imm2", "property": "orbital make-up of the electronic states", "method": {"name": "r²SCAN, with Löwdin's projections of the states", "program": "our DFT code", "known_error": "In our tests on 61 crystals, our DFT code and VASP agreed within 0.05 eV on a centre and 1 point on a share nine times in ten, but another choice of orbitals often changes a share by 10 to 60% of itself, and typically moves a centre by 0.1 eV, or by 0.3 for an early metal's d and 0.7 for a metal's p."}, "notes": ["Our DFT code projects the states on free atoms' orbitals, made orthogonal by Löwdin's method, and our own script averages over energy, so counts and shares are approximate.", "A shell's centre is the mean energy of the middle 80% of its filled states, over all its element's atoms, and its marks are the means around their 10% and 90% points. Its count includes its share of the bonds, so a formally empty shell has one too.", "Energies are from the Fermi level, and states are counted down to −12 eV, or −17 for In 5s, In 5p, As 4s and As 4p. A shell may have gaps between its marks, so its centre is a mean and needn't be a level. Weight in a distant band can pull a mark far out, and the centre too.", "Densities of states are of both spins, and are converged to about 5%, except beside narrow peaks and in dips. Those at the Fermi level are averaged over about 0.1 eV, so beside a steep edge they take in its tail.", "The rest of the states lies in shells that aren't named, such as most elements' outer s, or in no orbital, as between the atoms. Most metals' empty p shells aren't projected on, so their neighbours' counts and shares take in part of that weight.", "These states are calculated without spin–orbit coupling, which would split In 5p."], "values": {"filled_shells": {"Rh 4d": {"electrons_per_atom": 8.3, "centre_eV": -2.95, "lower_mark_eV": -5.4, "upper_mark_eV": -1.1}, "In 5s": {"electrons_per_atom": 1.2, "centre_eV": -6.02, "lower_mark_eV": -7.6, "upper_mark_eV": -3.1}, "In 5p": {"electrons_per_atom": 1.9, "centre_eV": null, "lower_mark_eV": null, "upper_mark_eV": -0.8}, "As 4s": {"electrons_per_atom": 1.6, "centre_eV": -12.13, "lower_mark_eV": -13.2, "upper_mark_eV": -7.2}, "As 4p": {"electrons_per_atom": 3.3, "centre_eV": -4.67, "lower_mark_eV": -6.7, "upper_mark_eV": -1.4}}, "states_at_the_fermi_level_per_eV_per_atom": 0.24, "mean_states_per_eV_per_atom_in_ranges_from_the_fermi_level": {"−1.5 to 0 eV": 0.6, "−0.3 to 0 eV": 0.27, "0 to 0.3 eV": 0.27, "0 to 1.5 eV": 0.42}, "shares_at_the_fermi_level_percent": {"Rh 4d": 59, "As 4p": 26, "In 5p": 5, "As 4s": 5, "In 5s": 1, "the rest": 4}, "states_at_the_fermi_level_per_eV_per_atom_of_its_element": {"Rh 4d": 0.28, "In 5s": 0.023, "In 5p": 0.098, "As 4s": 0.029, "As 4p": 0.17}}, "structure": {"cell": {"a": 3.626, "b": 11.418, "c": 6.341}, "sites": [["Rh", "4d", 0, 0.1287, 0], ["Rh", "4d", 0, 0.3621, 0.0969], ["In", "2a", 0, 0, 0.381], ["As", "2b", 0, 0.5, 0.3767], ["As", "4d", 0, 0.2846, 0.7255]], "relaxed_in": "r²SCAN", "starting_structure": "a calculated one, made by putting other elements into a structure from the Materials Project or the Crystallography Open Database and relaxing it with the learned potential PET-OMat"}, "ground_state": {"method": "r²SCAN", "program": "our DFT code", "energy_above_hull_meV_per_atom": 0, "magnetic_order": "none"}, "notes_on_the_results": {"notes": ["Part of In 5p lies far down, among the s bands, which pull its lower mark down to −10.0 eV, and can pull its centre too, which comes out at −3.59 eV, so neither is given as a value.", "Within 1.5 eV of the Fermi level the density of states, per eV and atom and averaged over about 0.1 eV, is highest (1.04) at −1.20 eV. Within 1.5 eV of the Fermi level it is lowest (0.24) at the Fermi level."]}, "run_times": {"this_property": ["Our DFT code, r²SCAN single point with density of states (8 atoms, 10×10×10 k-mesh, 19×19×19 k-mesh for the density of states): 98 s on 16 vCPUs (AMD EPYC)."]}}